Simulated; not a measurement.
{"formula": "Ta2Pt2GaAl", "space_group": "Pm", "property": "orbital make-up of the electronic states", "method": {"name": "r²SCAN, with Löwdin's projections of the states", "program": "our DFT code", "known_error": "In our tests on 61 crystals, our DFT code and VASP agreed within 0.05 eV on a centre and 1 point on a share nine times in ten, but another choice of orbitals often changes a share by 10 to 60% of itself, and typically moves a centre by 0.1 eV, or by 0.3 for an early metal's d and 0.7 for a metal's p."}, "notes": ["Our DFT code projects the states on free atoms' orbitals, made orthogonal by Löwdin's method, and our own script averages over energy, so counts and shares are approximate.", "A shell's centre is the mean energy of the middle 80% of its filled states, over all its element's atoms, and its marks are the means around their 10% and 90% points. Its count includes its share of the bonds, so a formally empty shell has one too.", "Energies are from the valence-band top, and states are counted down to −12 eV, or −17 for Ta 5d, Ga 4s, Ga 4p and Al 3p. A shell may have gaps between its marks, so its centre is a mean and needn't be a level. Weight in a distant band can pull a mark far out, and the centre too.", "The shares of the highest filled and the lowest empty state are means over any states that are degenerate with them. Those within 0.3 eV can differ, since a flatter band nearby can outweigh that state.", "The rest of the states lies in shells that aren't named, such as most elements' outer s, or in no orbital, as between the atoms. Most metals' empty p shells aren't projected on, so their neighbours' counts and shares take in part of that weight.", "These states are calculated without spin–orbit coupling, which would split Pt 5d and Ta 5d.", "The remaining notes are on the crystal's structure and ground state.", "In an intermetallic compound, boride, carbide or silicide of a transition metal, the gap in r²SCAN can be too wide as well as too narrow.", "With spin–orbit coupling a gap in r²SCAN is usually too narrow, so it needn't be nearer the real one than the gap without."], "caution": "The crystal's structure or ground state is in some doubt; see the notes after the results.", "structure": {"cell": {"a": 10.438, "b": 4.26, "c": 10.439, "beta": 109.45}, "sites": [["Ta", "1a", 0, 0, 0], ["Ta", "1a", 0.2486, 0, 0.7492], ["Ta", "1a", 0.4997, 0, 0.4983], ["Ta", "1a", 0.7488, 0, 0.2498], ["Ta", "1b", 0.1248, 0.5, 0.3744], ["Ta", "1b", 0.3749, 0.5, 0.1249], ["Ta", "1b", 0.6233, 0.5, 0.8753], ["Ta", "1b", 0.8739, 0.5, 0.6225], ["Pt", "1a", 0.2517, 0, 0.5012], ["Pt", "1a", 0.4992, 0, 0.2489], ["Pt", "1a", 0.7509, 0, 0.9998], ["Pt", "1a", 0.998, 0, 0.7502], ["Pt", "1b", 0.1234, 0.5, 0.1231], ["Pt", "1b", 0.3714, 0.5, 0.8728], ["Pt", "1b", 0.6245, 0.5, 0.6267], ["Pt", "1b", 0.8747, 0.5, 0.3716], ["Ga", "1a", 0.2493, 0, 0.2496], ["Ga", "1a", 0.4989, 0, 0.9988], ["Ga", "1a", 0.9998, 0, 0.4992], ["Ga", "1b", 0.6247, 0.5, 0.375], ["Al", "1a", 0.7491, 0, 0.7499], ["Al", "1b", 0.1231, 0.5, 0.8739], ["Al", "1b", 0.3748, 0.5, 0.6247], ["Al", "1b", 0.8744, 0.5, 0.1238]], "relaxed_in": "r²SCAN", "starting_structure": "a calculated one from the Open Quantum Materials Database"}, "values": {"filled_shells": {"Ta 5d": {"electrons_per_atom": 3.8, "centre_eV": -2.33, "lower_mark_eV": -5.6, "upper_mark_eV": -0.4}, "Pt 5d": {"electrons_per_atom": 8.7, "centre_eV": -4.44, "lower_mark_eV": -5.6, "upper_mark_eV": -3.1}, "Ga 4s": {"electrons_per_atom": 1.2, "centre_eV": -6.52, "lower_mark_eV": -8.7, "upper_mark_eV": -2.4}, "Ga 4p": {"electrons_per_atom": 2.6, "centre_eV": -2.61, "lower_mark_eV": -6.0, "upper_mark_eV": -0.4}, "Al 3p": {"electrons_per_atom": 2.5, "centre_eV": -2.59, "lower_mark_eV": -6.0, "upper_mark_eV": -0.3}}, "shares_within_0.3_eV_of_the_valence_band_top_percent": {"Al 3p": 37, "Ga 4p": 30, "Ta 5d": 19, "Pt 5d": 8, "the rest": 6}, "shares_within_0.3_eV_of_the_conduction_band_bottom_percent": {"Ta 5d": 90, "Al 3p": 3, "Ga 4p": 3, "Pt 5d": 2, "the rest": 3}, "shares_of_the_highest_filled_state_percent": {"Al 3p": 65, "Ga 4p": 20, "Ta 5d": 7, "the rest": 8}, "shares_of_the_lowest_empty_state_percent": {"Ta 5d": 98, "the rest": 2}}, "ground_state": {"method": "r²SCAN", "program": "our DFT code", "energy_above_hull_meV_per_atom": 12, "magnetic_order": "none"}, "notes_on_the_results": {"notes": ["The remaining notes are on the crystal's structure and ground state.", "The ground state's band edges weren't searched for again with spin–orbit coupling, so its gap with that may be too wide."]}, "run_times": {"this_property": ["Our DFT code, r²SCAN single point with density of states (24 atoms, 54 k-points, 468-point k-mesh for the density of states): 3.7 min on 16 vCPUs (Intel Xeon)."]}}